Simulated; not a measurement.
{"formula": "HgIn4P4S", "space_group": "R3m", "property": "point defect", "of": {"defect": "S vacancy"}, "method": {"name": "HSE06 supercell at one k-point, with the atoms held where r²SCAN+rVV10 left them after a search in PBEsol, and corrected for its size", "program": "VASP 6.6.1, with our DFT code for the band gap and the permittivities, and pydefect 0.10.1 for the correction", "known_error": "Seven anion vacancies' levels were 0.5 eV from measured ones on average."}, "notes": ["Charges from +2 to −4 were calculated, in a supercell of 70 atoms whose images lie 11.0 Å apart. There, at one mean-value k-point, away from Γ, VASP relaxed 20 defect structures with PBEsol, and then, with r²SCAN+rVV10, the best at each charge that the defect held. A relaxation stops, often at its first step in the second functional, once it is predicted to gain under 4 meV more in the first or 8 meV in the second, and that gain is counted. One that runs out of steps may have up to 50 meV left. The size correction (after Kumagai and Oba) uses a static permittivity of 13.1 to 15.1 by axis.", "Only the nearest neighbours are listed, so longer bonds may be left out.", "The remaining notes are on the crystal's structure and ground state.", "Without spin–orbit coupling, a narrow gap in r²SCAN+rVV10 of a compound of Sb, Te, Hg or Tl can be too wide as well as too narrow."], "caution": "Some of these results are doubtful; see the notes after them.", "values": {"host_band_gap_eV": 1.17, "stable_charges": [2, 0], "transition_levels": [{"charges": "+2/0", "above_valence_band_eV": 0.59, "below_conduction_band_eV": 0.58}]}, "structure": {"cell": {"a": 4.158, "c": 51.099}, "sites": [["Hg", "3a", 0, 0, 0], ["In", "3a", 0, 0, 0.1974], ["In", "3a", 0, 0, 0.3976], ["In", "3a", 0, 0, 0.5969], ["In", "3a", 0, 0, 0.7975], ["P", "3a", 0, 0, 0.0481], ["P", "3a", 0, 0, 0.2474], ["P", "3a", 0, 0, 0.4477], ["P", "3a", 0, 0, 0.8475], ["S", "3a", 0, 0, 0.6455]], "relaxed_in": "r²SCAN+rVV10", "starting_structure": "a calculated one, made by putting other elements into a structure from the Materials Project or the Crystallography Open Database and relaxing it with the learned potential PET-OMat"}, "ground_state": {"method": "r²SCAN+rVV10", "program": "our DFT code", "energy_above_hull_meV_per_atom": 26, "magnetic_order": "none"}, "notes_on_the_results": {"notes": ["VASP then ran HSE06 on six of the defect's structures and on the perfect cell, with the atoms held. Those are the states that were stable in r²SCAN or might become so, and the hybrid hasn't tested any other charge. The valence-band top is the perfect cell's highest level, moved by r²SCAN's step from its k-point to the true top, and the gap of 1.2 eV is HSE06's by our DFT code. These values leave out spin–orbit coupling, which narrows the ground state's gap by 0.04 eV.", "As the Fermi level rises through the gap, the defect's charge goes from +2 to 0. (+2/0) lies 0.59 eV above the valence-band top and 0.58 eV below the conduction-band bottom. It takes more than one electron at once (negative U), and there the charge +1 lies 0.37 eV higher. No negative state was found to be stable in the gap.", "Counting from the valence-band top, the study from r²SCAN+rVV10's energies, in the same gap, has (+2/0) at 0.37 eV.", "At a charge of +2, its nearest In (at first 2.48 Å away) moves about 0.45 Å outwards, and its 3 nearest Hg (at first 2.63 Å away) move about 0.5 Å outwards. At a charge of 0, one Hg atom nearby moves 1.1 Å towards the site, and then has 1 P at 2.68 Å, 1 In at 2.87 Å and 2 S at 2.95 Å.", "Not every starting structure settled in the search for a distortion that traps an electron at a charge of +2, so a lower state at a charge of +1 may have been missed."]}, "run_times": {"this_property": ["Our DFT code, r²SCAN single point, 2 runs (10 atoms): 12 s (49 k-points) and 19 s (196 k-points) on 4 vCPUs (AMD EPYC).", "Our DFT code, r²SCAN single point with band energies, 2 runs (10 atoms, 121 k-points): 11 s (bands at 3 k-points) and 28 s (bands at 72 k-points) on 4 vCPUs (AMD EPYC).", "Our DFT code, HSE06 single point with band energies (10 atoms, 100 k-points, bands at 1 k-point): 29 min on 16 vCPUs (AMD EPYC).", "Our DFT code, r²SCAN single point with band energies (10 atoms, 100 k-points, bands at 4 k-points): 9 s on 4 vCPUs (AMD EPYC).", "Our DFT code, r²SCAN DFPT Γ-point phonons, permittivity and Born charges with their ground state (10 atoms, 121 k-points, 800-point k-mesh for the density and further k-points of its own for the field's response): 1.8 min on 16 vCPUs (AMD EPYC).", "pydefect, finite-size charge corrections, 31 runs: 2 to 7 s each on 4 vCPUs (Intel Xeon), summing to 1.8 min.", "Its runs, timed or not, include those on the perfect crystal, and the semilocal search for the defect's structures."]}}